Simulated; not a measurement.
{"formula": "Cs3Ag2HgCl9", "space_group": "P-3m1", "property": "plasma frequency and Fermi velocity", "method": {"name": "r²SCAN+rVV10", "program": "The DFT code and BoltzTraP2 26.3.1", "known_error": "In our tests on 28 metals, its plasma frequencies missed the measured ones by 13% in the median and were mostly too high, most of all in the magnets Fe and FeSn, at 1.7 and 2.6 times the measured."}, "notes": ["BoltzTraP2 interpolated the bands from 181 irreducible k-points. The sums over the Fermi surface are at 300 K, without spin–orbit coupling. The plasma frequency is Drude's, unscreened. All electrons are taken to have one mean free path λ, which isn't calculated. Correlations that make electrons heavier are left out.", "The remaining notes are on the crystal's structure and ground state.", "By the formula's charges, there are holes on its Ag, its Hg or its anions, which r²SCAN+rVV10 may spread too far. So the real crystal may have moments or a gap, as most other salts with such holes do in our calculations."], "structure": {"cell": {"a": 7.291, "c": 8.934}, "sites": [["Cs", "1a", 0, 0, 0], ["Cs", "2d", "1/3", "2/3", 0.3333], ["Ag", "2d", "1/3", "2/3", 0.8396], ["Hg", "1b", 0, 0, 0.5], ["Cl", "3e", 0.5, 0, 0], ["Cl", "6i", 0.1686, 0.8314, 0.6702]], "relaxed_in": "r²SCAN+rVV10", "starting_structure": "a calculated one from the Alexandria database"}, "values": {"plasma_frequency_eV": 2.12, "rms_fermi_velocity_1e5_m_per_s": 4.23, "resistivity_times_mean_free_path_1e-16_ohm_m2": 50.9, "lowest_plasma_frequency_eV": 2.04, "highest_plasma_frequency_eV": 2.16, "resistivity_times_mean_free_path_along_best_axis_1e-16_ohm_m2": 50.3, "resistivity_times_mean_free_path_along_worst_axis_1e-16_ohm_m2": 52.0}, "ground_state": {"method": "r²SCAN+rVV10", "program": "dft", "energy_above_hull_meV_per_atom": 7, "magnetic_order": "none"}, "notes_on_the_results": {"notes": ["The plasma frequency is 2.16 eV in the ab plane and 2.04 along c, with a root mean square of 2.12. On their own k-mesh, these sums have 0.26 states per eV and atom at the Fermi level.", "The resistivity times λ is 50.3 × 10⁻¹⁶ Ω m² in the ab plane and 52.0 along c, with a harmonic mean of 50.9.", "The remaining notes are on the crystal's structure and ground state.", "The ground state's Fermi level lies about 0.6 eV below a gap of about 1.1 eV, with 2 holes between them for every 15 atoms."]}, "run_times": {"this_property": ["r²SCAN+rVV10 single point with band energies, 5 runs (15 atoms, 144 k-points): from 14 s (bands at 62 k-points) to 37 s (bands at 320 k-points) on 16 vCPUs (Intel Xeon), summing to 2.1 min.", "BoltzTraP2, band interpolation and Boltzmann transport, 3 runs (15 atoms, 4 bands): from 2 s (31 irreducible k-points) to 2 s (181 irreducible k-points) on 4 vCPUs (AMD EPYC), summing to 6 s.", "Together these used 35 vCPU-minutes."]}}